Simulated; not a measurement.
{"film": "amorphous In₂O₃", "defect": "one added H", "series": "Added H atoms in amorphous In₂O₃, from site to site", "method": "Plane-wave PAW DFT in our DFT code, at the one k-point (¼, ¼, ¼) and at the film's own fixed lattice. r²SCAN found the structures, with the middle of a smooth cutoff at 330 eV in the searches and then at 540 eV. HSE06, DD-PBE0 and HISS are single points at those structures, at 510 eV. DD-PBE0 has 1/ε∞ = 0.243 of exact exchange, by the film's calculated ε∞, and HISS is a double range-separated hybrid. An even number of electrons was relaxed without spin, and then tested for a lower magnetic state in r²SCAN, but in the hybrids only at saddles with a narrow gap. \"HSE06, relaxed\" is no single point, but has each structure converged again in HSE06. At each charge DFT relaxed starting structures about the site, and for a full shell that stayed there a learned potential proposed more. The lowest form at the site was taken, which needn't be the lowest in the cell. Where hops were searched, it then settled, step by step, into any lower minimum that it reaches with its electrons kept, either over less than 0.2 eV or, if that minimum is no hop away, by a way no higher than its lowest hop. Values are for the settled form unless they say otherwise. H was searched throughout one sphere, of radius 3.5 Å about an O, so its forms lie at different places. At +1 it's a hydroxyl. At −1 it was searched as H⁻ on metal, and separately as a hydroxyl beside two electrons that metals trap within 4.2 Å of the H, and a level takes the lower of those in each method unless it says otherwise. That second search mostly began by drawing two metals together as the O between them made way. It had no learned potential, hops or settling, so how fast its form arises is unknown, and charge 0 wasn't started from it. A formation energy has the Fermi level at the conduction edge, counts O from ½O₂ and H from ½H₂ at rest, and has Kumagai and Oba's correction for a charge's images. A level (q/q′) is the Fermi level at which those charges tie. Levels are counted from the same method's conduction edge in the perfect cell, with its atoms at rest, so a negative one is in the gap and a positive one in the band. That edge is at Γ, from a 2×2×2 mesh. Electrons that spread over more than a quarter of the atoms are the band's, and give no value. Atoms' shares and charges, lengths and harmonic wavenumbers are r²SCAN's. A free energy adds the ideal gas and three modes for each atom that comes or goes, and no other change in the film's vibrations or edges. To see whether the glass itself had relaxed, each full shell's form was undone, with any missing O put back in the best of up to 25 holes. A form one hop away wasn't, and may include such a gain. It's the end of one of the lowest few hops, and others may end lower. In, Ga and Zn count as bonded to O within 2.65, 2.35 and 2.5 Å, and to H within 2.45, 2.2 and 2.25. A bond to O is broken or made if it passes that by 0.15 Å on both sides. Coordinates are in Å from the O, the vacant site, the H or the middle of two H.", "film's_making": "The film is modelled by 7 cubic, periodic and stoichiometric cells of 180 atoms, with no surface and no hydrogen of their own. A learned potential cooled each from a melt, at 30 K/ps from 1,900 to 700 K, at no pressure. Most compositions were cooled more slowly, but those like this one then tend to crystallise. 5 more of this film's cells were dropped for beginning to crystallise. r²SCAN relaxed the cells to zero pressure, though a cube keeps a shear stress of about 1 GPa, and aged them: it put a vacancy (neutral, and +2) or a proton at each O, or a hydride beside each metal atom, relaxed, undid that and relaxed again, and kept any form that was over 0.04 eV lower with no O–O or metal–metal bond. A wider search can still find lower ones. A sputtered or ALD film isn't made so, and its structure may differ.", "known_errors": "At 34 sites r²SCAN's search was repeated with twice the effort and another seed. Of their 60 forms, 49 kept their energy within 0.05 eV. Seven came out lower, by up to 0.4 eV (about 30% of r²SCAN's gap), and four higher, by up to 0.75. Forms in five compositions were relaxed again in cells eight times as large, in r²SCAN at the lower cutoff and with no new search. Some bare vacancies then gave their electrons to the band, and fell by 0.4 to 1.5 eV (30% of r²SCAN's gap or more), so the small cell can hold forms that a film wouldn't. They were all three neutral ones whose filled level lay within 0.3 eV of the conduction edge, three of 13 from there to 0.7, and seven of nine at +1 within 0.6, but none of 13 deeper forms. With electrons kept at the defect, 39 levels moved by 0.05 eV (root mean square; 4% of that gap), and 81 formation energies by 0.06, but 20 others, in which more than five atoms move over 0.5 Å, by 0.18 (15%). At the same structures, 16 r²SCAN levels differed in VASP by 0.04 eV, and 40 formation energies by 0.07 (root mean squares; 3 and 5% of the gap). From each method's conduction edge, 29 levels lay on average 0.57 eV higher in r²SCAN than in the RPA with G₀W₀'s edge, and 0.40 higher in HSE06 (19 and 14% of G₀W₀'s gap). DD-PBE0's and HISS's differed from the RPA's by 2 and 5% of it (root mean squares), though their gaps are 17% wider. Those tests were made before the hydroxyl was searched at −1. With about twice the starts its energy stayed within 0.05 eV at 17 of 24 sites, fell at six, by up to 0.3 eV (about 25% of r²SCAN's gap), and rose at one, by 0.4. A site then also starts from the whole cell's other minima, which lowered about one in eight, by a median of 0.3 eV and up to 1.2. Others may be missed by as much. In cells eight times as large, 20 forms with two electrons trapped beside one H were relaxed again too. Five of the nine whose filled level lay over r²SCAN's conduction edge or within 0.3 eV of it gave them to the band, but none of 11 deeper ones. With their electrons kept, their levels moved by 0.05 eV (root mean square; 3% of r²SCAN's gap). With the hydroxyl, 13 r²SCAN levels differed in VASP by 0.02 eV (2% of the gap), and 11 lay on average 0.57 eV over the RPA's, HSE06's 0.36 over, DD-PBE0's 0.04 under and HISS's 0.06 over (19, 12, 1 and 2% of G₀W₀'s gap). The correction for images puts its whole charge at the H, which by a model of two point charges lowers its level by about 0.02 eV.", "lab_check": "We found no measured thermodynamic level or formation energy of this defect in an amorphous film, so those and their trends with composition are unchecked. r²SCAN and HSE06 make H a shallow donor in crystalline ZnO, In₂O₃ and β-Ga₂O₃, as H or muonium is observed to be, while DD-PBE0 and HISS put its (+1/−1) level 0.3 eV under β-Ga₂O₃'s conduction edge. In dense amorphous InGaZnO₄ each method makes the lowest H⁺ stabler than the lowest H⁻ up to the conduction edge, in all eight cells, and in HSE06 no neutral atom was stable at any of 58 sites, as measured carriers and muons imply. A hydroxyl beside two trapped electrons, which was searched after that check, is stabler than the cell's lowest H⁺ at the edge in one of them in DD-PBE0 and HISS, and in none in r²SCAN or HSE06. With no bar set, H⁻'s filled level there (at the 50 or so sites where it stood out from the valence band) was on average 27% shallower in HSE06 than a measured state that grows with H but may be OH's, and 3 to 6% deeper in HISS and DD-PBE0. Five of hydrogen's harmonic wavenumbers in crystalline ZnO and In₂O₃ were 5.3% from measured ones in r²SCAN (root mean square, with the stretches' anharmonicity taken out), which just misses our bar of 5%. HSE06's gap of amorphous InGaZnO₄ is 21% under measured ones, and DD-PBE0's and HISS's are 8 to 9% over.", "cell": {"atoms": "In72 O108", "side_Å": 13.46, "film's_density_g/cm³": 6.77}, "site": "cell 1, site 90, an O that was chosen at random, apart from its cell's others", "cell's_gap_eV": {"r²SCAN": 1.18, "HSE06": 2.13, "DD-PBE0": 2.75, "HISS": 3.08, "HSE06, relaxed": 2.22}, "calculated_static_permittivity_in_the_correction": 15.9, "charges": [{"charge": "+1", "starting_structures": "57, of which 8 went to another place or bonding", "hydrogen_is": "a hydroxyl", "hydrogen": [{"nearest_O_Å": 1.044, "next_O_Å": 1.42, "between_those_O_Å": 2.46, "nearest_O's_metals": "In at 2.14 Å (6 O), In at 2.17 Å (6 O), In at 2.20 Å (5 O)", "Bader_charge_e": 0.62}], "from_the_chosen_site_Å": 2.63, "film's_change": {"furthest_move": "O by 1.32 Å", "move_over_0.5_Å": "9 O and 2 In", "bonds_broken": "4 In–O", "bonds_made": "6 In–O"}, "atoms_within_3.5_Å_xyz": "H 0.00 0.00 0.00; O -0.53 0.45 0.78; O 0.63 -0.65 -1.09; In -0.99 0.00 -2.32; In 0.60 -0.24 2.50; In 0.56 -2.67 -0.10; In -2.62 0.66 0.39; In -0.23 2.63 0.75; O -0.18 -2.11 1.79; O 1.44 2.35 -0.39; O -1.76 1.79 -1.30; In 2.08 0.83 -1.77; O 1.18 1.84 2.28; O 2.71 -0.47 1.86; O -2.79 -0.94 -1.72; O 0.51 1.24 -3.21", "H's_wavenumbers_cm⁻¹": [2183, 1349, 1180], "formation_energy_eV": {"r²SCAN": -1.16, "HSE06": -1.12, "DD-PBE0": -0.84, "HISS": -0.75, "HSE06, relaxed": -1.1}, "of_which_the_images'_correction_in_r²SCAN_eV": 0.07}, {"charge": "0", "searched_without": "any start from the hydroxyl beside trapped electrons, which with one electron may be a form too, and the lowest", "starting_structures": "2, of which 2 gave electrons to the conduction band", "no_form": "r²SCAN found none here, and the hybrids weren't tried."}, {"charge": "−1", "searched_as": "H⁻ on metal", "starting_structures": "45, of which 22 gave electrons to the conduction band and 2 went to another place or bonding", "hydrogen_is": "H on metal", "hydrogen": [{"nearest_O_Å": 2.454, "its_metals": "In at 1.90 Å (5 O), In at 2.03 Å (6 O)", "Bader_charge_e": -0.48}], "from_the_chosen_site_Å": 2.87, "film's_change": {"furthest_move": "O by 1.20 Å", "move_over_0.5_Å": "1 O and 1 In", "bonds_broken": "2 In–O", "bonds_made": "2 In–O"}, "atoms_within_3.5_Å_xyz": "H 0.00 0.00 0.00; In 0.14 1.84 -0.44; In -1.23 -1.49 -0.62; O -2.36 0.16 0.64; O 0.96 0.90 -2.15; O -0.16 -2.37 1.05; In 1.38 -1.13 2.10; O 0.62 -2.25 -1.56; In 2.09 -0.79 -1.70; O 1.94 1.98 0.71; O 0.32 0.51 2.84; O 2.81 -0.98 0.32; O -0.92 2.54 1.35; O -2.16 -0.27 -2.19; In -1.76 0.83 2.61; O -1.47 2.38 -1.83", "H's_wavenumbers_cm⁻¹": [1399, 801, 746], "highest_filled_Kohn–Sham_level_with_over_8%_on_H,_where_near_or_over_the_valence_edge_eV": {"r²SCAN": -0.63, "HSE06": -1.39, "DD-PBE0": -2.0, "HISS": -2.19, "HSE06, relaxed": -1.46}, "formation_energy_eV": {"r²SCAN": 2.09, "HSE06": 1.94, "DD-PBE0": 1.66, "HISS": 1.5, "HSE06, relaxed": 1.9}, "of_which_the_images'_correction_in_r²SCAN_eV": 0.08, "to_add_for_a_free_energy_eV": {"for its H, against 0.05 bar of H₂": {"100 °C": 0.3}}}, {"charge": "−1", "searched_as": "a hydroxyl beside two trapped electrons", "starting_structures": "92, of which 75 gave electrons to the conduction band, 5 trapped their charge elsewhere in the film and 1 went to another place or bonding", "hydrogen_is": "a hydroxyl", "hydrogen": [{"nearest_O_Å": 1.004, "next_O_Å": 1.56, "between_those_O_Å": 2.5, "nearest_O's_metals": "In at 2.19 Å (5 O), In at 2.24 Å (7 O), In at 2.28 Å (6 O)", "Bader_charge_e": 0.61}], "trapped_electrons": {"of_the_highest_filled_level": "In with 4 O has 17% (and gains 0.66 e), In with 4 O has 12% (and gains 0.41 e)", "closest_of_those_metals": "In–In at 2.97 Å, against 3.81 in the perfect film"}, "from_the_chosen_site_Å": 2.51, "film's_change": {"furthest_move": "O by 2.33 Å", "move_over_0.5_Å": "11 O and 3 In", "bonds_broken": "9 In–O", "bonds_made": "10 In–O"}, "atoms_within_3.5_Å_xyz": "H 0.00 0.00 0.00; O 0.92 -0.14 -0.37; O -1.49 0.43 -0.06; In 0.04 -1.46 -1.88; In -1.11 1.19 1.92; In 1.12 2.01 -1.10; O 0.97 0.79 2.37; O -1.21 -1.08 2.23; In 2.47 -0.39 1.24; O -0.03 2.79 0.61; O 0.21 -2.87 -0.33; In -2.85 -1.16 0.41; O -1.17 -0.07 -2.99; In -2.32 1.47 -1.70; O 2.70 1.81 0.33; O 1.78 0.92 -2.80; In -0.92 -3.07 1.40", "H's_wavenumbers_cm⁻¹": [2937, 1194, 902], "trapped_electrons'_Kohn–Sham_level_eV": {"r²SCAN": -0.33, "HSE06": -0.84, "DD-PBE0": -1.44, "HISS": -1.38}, "formation_energy_eV": {"r²SCAN": 1.88, "HSE06": 1.63, "DD-PBE0": 1.36, "HISS": 1.31}, "of_which_the_images'_correction_in_r²SCAN_eV": 0.01, "relaxed_at_+1,_in_r²SCAN_at_the_lower_cutoff": {"over_the_form_given_at_+1_eV": 0.02, "film's_furthest_atom_from_its_first_place_Å": 0.75}}], "level_(+1/−1)_from_the_conduction_edge_eV": {"r²SCAN": 1.52, "HSE06": 1.38, "DD-PBE0": 1.1, "HISS": 1.03}, "that_level_with_each_form_at_−1_eV": {"searched as H⁻ on metal": {"r²SCAN": 1.63, "HSE06": 1.53, "DD-PBE0": 1.25, "HISS": 1.13, "HSE06, relaxed": 1.5}, "searched as a hydroxyl beside two trapped electrons": {"r²SCAN": 1.52, "HSE06": 1.38, "DD-PBE0": 1.1, "HISS": 1.03}}, "stable_charge_at_the_conduction_edge,_before_any_hop": {"r²SCAN": "+1", "HSE06": "+1", "DD-PBE0": "+1", "HISS": "+1"}, "those_methods_agree_on_it": true, "notes": ["In the second form at −1, relaxing in HSE06 led to another structure, with a move of 0.6 Å, so that has no value.", "In the second form at −1, the film doesn't go back once the defect is undone, but in r²SCAN stays 0.61 eV over where it began."], "note_on_the_runs": "A run of rough relaxations has up to four, with the time of all and the steps of the longest.", "run_times": ["rough r²SCAN relaxations of a search, in our DFT code, 31 runs (180 to 181 atoms): 93 to 691 s each on 8 vCPUs (AMD EPYC).", "relaxations with a learned potential, and not DFT, 2 runs (181 atoms): 5 to 8 s each on one shared H100.", "r²SCAN relaxation and single point, in our DFT code, 6 runs (180 to 181 atoms): 299 to 453 s each on 8 vCPUs (AMD EPYC, Intel Xeon).", "single points in HSE06, DD-PBE0, HISS, with the search for lower states, in our DFT code, 3 runs (180 to 181 atoms): 39 to 52 s each on one H200.", "HSE06 relaxation and single point, in our DFT code, 3 runs (180 to 181 atoms): 22 to 32 s each on one H200.", "r²SCAN force constants by finite differences, in our DFT code, 3 runs (181 atoms): 343 to 616 s each on 8 vCPUs (AMD EPYC, Intel Xeon).", "the molecule H₂ in each method, in our DFT code (2 atoms): 69 s on one H200.", "rough r²SCAN relaxations of a search, in our DFT code, 26 runs (180 to 181 atoms): 227 to 2,284 s each on 4 vCPUs (AMD EPYC, Intel Xeon).", "single points in HSE06, DD-PBE0, HISS, with the search for lower states, in our DFT code (181 atoms): 66 s on one H100.", "HSE06 relaxation and single point, in our DFT code (181 atoms): 42 s on one H100.", "rough r²SCAN relaxations of a search, in our DFT code (180 atoms): 10 s on one H200.", "r²SCAN relaxation and single point, in our DFT code (180 atoms): 13 s on one H200.", "single points in r²SCAN, HSE06, DD-PBE0, HISS, with the search for lower states, in our DFT code (180 atoms): 135 s on one H200.", "single points in HSE06, with the search for lower states, in our DFT code (180 atoms): 39 s on one H200."]}